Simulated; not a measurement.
{"defect": "a vacancy of N", "passivant": "2 H", "place": "2.1 Å into the amorphous Si₃N₄ from interface 1, Si(001) under Si₃N₄", "stack": "Si₃N₄ on Si(001)", "series": ["the passivants of one N vacancy (at N224, a vacancy of N) in a stack of Si₃N₄ on Si(001), by the passivant", "2 H at the N vacancy of amorphous Si₃N₄ in a stack of Si₃N₄ on Si(001), by its depth at interface 1, Si(001) under Si₃N₄"], "model": "The clean cell has 253 atoms and is 11.5 × 11.5 Å in the plane. It repeats 19 Å of Si and 10 Å of amorphous Si₃N₄, with no vacuum. In the plane the Si has r²SCAN's lattice constant (a = 5.444 Å). The film is one small network of about 2.9 g/cm³, which stands in for the glass. 12% of its atoms are H, which its band edges and permittivity leave out. The channel's atoms with one, two and three bonds to N number 1, 6 and 2 at interface 1, and 2, 5 and 3 at interface 2. The cell has one twofold N atom and one fourfold N atom. The cell is one of 48 networks that were annealed by switching bonds under a model of springs, with 18 H atoms on chosen sorts of site. The learned potential PET-MAD relaxed the lowest, and r²SCAN chose among eight for a low energy, a clean gap, a small field in the channel and a usual density. The cell was aged until 47 anneals and pushes with PET-MAD proposed nothing that r²SCAN put 0.01 eV lower. r²SCAN then relaxed its atoms and its period. A real interface has many local structures, and this is only one.", "method": "Plane-wave PAW DFT in our DFT code, with waves that fade out about a cutoff of 510 eV and end at 561, the one k-point (¼, ¼, ¼) and 0.01 eV of Gaussian smearing. The meta-GGA r²SCAN and the screened hybrid HSE06 each relaxed all the atoms, at a fixed lattice. The learned potential PET-MAD, which knows no charge, relaxed 70 starts of the bare defect and 60 with the passivant, and proposed their forms. Rough neutral single points, and then the relaxed states' orbitals, suggested which charges could be stable with the Fermi level between about -1.5 and 2.7 eV on HSE06's scale below. No charge past ±4 was tried, nor past ±2 in a cell that differs from the clean one only by an O atom or an added H. r²SCAN relaxed the likeliest forms, and any that were built by rule, with the charge +3, +1, 0, −1 or −3 when bare and +3, +2, +1, 0, −1, −2 or −3 with the passivant. In each charge that the bare defect or the passivated one held, it also relaxed any new form among the lowest two that another learned potential found from those forms and 32 or more distortions. For the bare and the passivated defect that search had two rounds, whose starts and forms are counted together, repeats included. The second had more and other distortions, and handed up to twice as many forms to r²SCAN. Since the first binding energies suggested that the two cells had settled differently, each was then also started from the other's stable states, with the passivant taken out or put in as ions. The search also started again from lower forms that other searches of this cell had reached. The bare defect's new moves were then tried in the passivated cell too. After that, each cell was started from the other's stable states, with the passivant taken out or put in as ions. HSE06 relaxed the lowest of them, and further starts. Each charge's lowest state was then solved again with a free spin and a search for lower electronic states. A charge counts only if it stays at the defect, and its periodic images are removed by this study's own solution of Komsa and Pasquarello's model for layered dielectrics. The single points are only of the charges that HSE06 holds. So small a cell can't show a shallow level. A layer's band edges are calculated apart, in the same functional on a k-mesh, and lined up by the potential at its inner atoms. They are the bulk material's, and lack a thin layer's confinement, though a monolayer's are those of the lone sheet. A crystal's have r²SCAN's shift from spin–orbit coupling, which nothing else has, and a glass's lie in the tails of its bands. No energy has vibrations or temperature.", "known_errors": "Against 10 measured activation energies of H₂'s reaction with dangling bonds and of the H's loss, with zero-point terms, HSE06 was 0.35 eV off on average (16% of their size). That missed our marks, but beat predicting no change between like cases. The others' mean misses were: HISS 0.36 eV (17%), r²SCAN 0.39 eV (18%). At the Si and Ge of a channel, its barriers counted from H₂ in the gas were on average 0.33 eV too low (21%), and its energies to free an H atom 0.48 eV too high (18%). Some of the measured barriers count from H₂ dissolved in the oxide, which could move that first error by 0.1 eV (6%) either way. Those are all in Si, SiGe, SiC or SiO₂, and no other material's, passivant's or step's energy was checked. r²SCAN's anharmonic X–H stretches were on average 2.6% from 12 measured ones, some of them on free surfaces. That failed our check, as it did no better between like cases than predicting no change. Against 10 measured levels of dangling bonds at Si and SiC under SiO₂, HSE06 was 0.58 eV off on average (28% of the gap). That failed our check, as it did no better between like cases than predicting no change. On Si its +1/0 levels were on average 0.31 eV too low (28%), and its 0/−1 levels 0.13 eV too high (12%). On SiC those of a C adatom over a second-layer C, which may not be the measured centre, were 2.01 eV too high (62%). Against 46 measured levels of main-group defects in bulk crystals, placed in the middle of such stacks' channels, HSE06 gave a value for 43, and was 0.13 eV off on average (7% of the gap). That missed our marks, but beat predicting no change between like cases. Against 24 measured levels of transition metals placed likewise, HSE06 was 0.18 eV off on average (13% of the gap). That passed our check. Against 9 measured levels in insulators, which are less surely assigned, HSE06 gave a value for 7, and was 0.54 eV off on average (8% of the insulator's calculated gap), mostly too low. That missed our marks, but beat predicting no change between like cases. Against 36 measured valence offsets at insulators, HSE06 was 0.73 eV off on average (36% of their size), mostly too low. That missed our marks, but beat predicting no change between like cases. HSE06's isotropic hyperfine couplings were a median of 22% from 9 measured ones. That missed our marks, but beat predicting no change between like cases. This stack's HSE06 barrier for holes from Si into amorphous Si₃N₄, as a mean over its interfaces, is 0.43 eV (23%) under the median of 5 laboratories' measurements. This stack's HSE06 barrier for electrons from the valence edge of Si into amorphous Si₃N₄, as a mean over its interfaces, is 0.20 eV (6%) under one laboratory's measurement. At the nitride's K centre (a dangling bond on Si with three N behind it), HSE06 had the neutral's spin on that Si, as measured, at 6 of 6 sites, and the measured negative U at 2 of 6 sites (with no value at 1). The mean of its two levels was 1.22 eV too low (27% of the gap). This is no independent check. A 4×4 k-mesh moved r²SCAN's formation energies of seven defects by up to 0.03 eV (about 1%) in a stack on Si that is 12 Å wide, and a Si vacancy's by 0.18 eV (about 5%) in one of 11 Å. The search for forms had one round unless the method says two, and it can miss a lower one, above all in a glass. After one round, a harder search put some charge over 0.1 eV lower in r²SCAN in 18 of 70 random defects, by 0.55 eV on average (19% of those formation energies) and up to 1.3. After two, a third round did so in 8 of 50 others, by 0.47 eV on average (23% of those formation energies) and up to 1.0. A state with fewer than two unpaired electrons had our DFT code's light search for lower electronic states, and its standard one lowered none of 180 such states. In 139 defects, VASP's r²SCAN levels on the same structures differed by 0.02 eV on average (0.8% of the first layer's HSE06 gap). In 73 cases drawn at random, a wider search from another seed found a passivated form over 0.1 eV lower in r²SCAN for 21, by up to 3.44 eV (74% of its binding energy). In 69 cases, VASP's r²SCAN binding energy on the same structures differed by 0.03 eV on average (0.5%).", "notes": ["In HSE06's charge +3 the passivant has left the vacancy's neighbours, and bonds only to N206 and N248. That charge's energies and levels are those of the open vacancy with the passivant beside it.", "In HSE06's charge +2 the passivant has left the vacancy's neighbours, and bonds only to N206 and N248. That charge's energies and levels are those of the open vacancy with the passivant beside it.", "The lone interstitial: In HSE06's charge +1 it brings the new bonds N139–Si178 and N215–H254.", "At a level outside the gap of Si, one of the two charges would in time give its carrier to those bands. It stays at the defect here, since this thin cell's gap is wider or its own atoms hold it.", "Bare: In HSE06's charge +1, 0 and −1 the stack has rebonded well beyond the defect, and an atom over 5 Å away has moved by over 1 Å. Its energy and levels include that rearrangement.", "Bare: In HSE06's charge +1, 0 and −1 one of the stack's own H atoms has left its bond (N141–H142), which makes another defect. Its energy and levels include that reaction.", "Bare: The defect may have further levels in its own layer's wider gap, since a charge whose orbital lies in the bands of Si can't be kept on it here.", "With the passivant: In charge −1 the atoms ended in different forms in HSE06 and r²SCAN, so part of their difference is one of structure.", "With the passivant: In HSE06's charge +3, +2, +1 and −1 the stack has rebonded well beyond the defect, and an atom over 5 Å away has moved by over 1 Å. Its energy and levels include that rearrangement.", "With the passivant: In HSE06's charge +3, +2, +1 and −1 one of the stack's own H atoms has left its bond (N141–H142), which makes another defect. Its energy and levels include that reaction.", "With the passivant: The defect may have further levels in its own layer's wider gap, since a charge whose orbital lies in the bands of Si can't be kept on it here.", "With the passivant: A level within about 1 eV of an edge of amorphous Si₃N₄ may be that of a carrier which the glass traps by itself, beside the defect.", "Bare: In HSE06's charge +1, 0 and −1 the atoms that have moved or rebonded reach nearly or right across the cell, so that form may need its own periodic images. "], "conventions": "Edges, levels and orbitals count from each functional's own valence edge of Si, where that layer comes nearest to the bare defect, though a lone interstitial inside that layer counts from the edge at its own place. A built-in field makes that edge vary with depth, which moves any energy that changes the charge. A binding energy is what it takes to remove the passivant, and a reaction energy is negative where passivation gives energy off. An energy at an edge or at mid-gap has the Fermi level there in Si, and each defect in its lowest held charge. Atoms keep their numbers in the clean stack, added ones follow those, and z runs across the layers. Each near atom is at its periodic image nearest the defect, so a bond may cross the cell's edge. An IAO charge is an atom's charge in our DFT code's intrinsic atomic orbitals.", "band_edges_eV": {"HSE06": {"Si": {"valence": 0.0, "conduction": 1.13}, "amorphous Si₃N₄": {"valence": -1.46, "conduction": 2.98}}, "HISS": {"Si": {"valence": 0.0, "conduction": 1.41}, "amorphous Si₃N₄": {"valence": -1.74, "conduction": 3.54}}, "TASK": {"Si": {"valence": 0.0, "conduction": 1.0}, "amorphous Si₃N₄": {"valence": -1.36, "conduction": 3.15}}, "r²SCAN": {"Si": {"valence": 0.0, "conduction": 0.76}, "amorphous Si₃N₄": {"valence": -1.12, "conduction": 2.43}}, "G₀W₀ from HSE06, in the bulk crystal, on HSE06's scale, with no like correction to the defect's levels": {"known_error": "G₀W₀'s edges aren't shown to be better than the hybrids'. It has no vertex terms or vibrations, its gap of Si is 1.41 eV, or 26% over the 1.12 measured at room temperature, and a start from r²SCAN made seven crystals' gaps 6 to 15% narrower.", "Si": {"valence": -0.55, "conduction": 0.86}}}, "binding_energy_eV": {"against 2 free H atoms": {"with both in charge +1": {"HSE06": 5.82, "HISS": 5.89, "r²SCAN": 5.96}, "with both in charge 0": {"HSE06": 4.03, "HISS": 4.25, "r²SCAN": 4.22}, "with both in charge −1": {"HSE06": 5.86, "HISS": 6.26, "r²SCAN": 6.01}, "at the valence edge": {"HSE06": 5.82, "HISS": 5.89, "r²SCAN": 5.96}, "at mid-gap": {"HSE06": 5.74, "HISS": 5.86, "r²SCAN": 5.68}, "at the conduction edge": {"HSE06": 5.79, "HISS": 6.12, "r²SCAN": 5.83}}, "against 2 separate atoms of interstitial H, as found at one place 4.3 Å into the amorphous Si₃N₄": {"at the valence edge, where HSE06 gives that the charge +1": {"HSE06": 0.05, "r²SCAN": 0.74}, "at mid-gap, where HSE06 gives that the charge +1": {"HSE06": 1.09, "r²SCAN": 1.23}, "at the conduction edge, where HSE06 gives that the charge +1": {"HSE06": 2.26, "r²SCAN": 2.13}}}, "reaction_energy_at_mid-gap_eV": {"exchanging atoms with H₂ molecules": {"HSE06": -1.21, "HISS": -1.33, "r²SCAN": -1.02}}, "effect on the gap of Si": {"bare, it has a deep level in the gap; with the passivant, it has a deep level in the gap": ["HSE06", "HISS", "TASK", "r²SCAN"]}, "lowest_held_charges_as_the_Fermi_level_rises_through_that_gap": {"bare": {"HSE06": ["+1", "0"], "HISS": ["+1", "0"], "TASK": ["+1", "0"], "r²SCAN": ["+1", "0"]}, "passivated": {"HSE06": ["+1", "−1"], "HISS": ["+1", "−1"], "TASK": ["+1", "−1"], "r²SCAN": ["+1", "−1"]}}, "charge_transition_levels_eV": {"bare": {"+1/0": {"HSE06": 0.47, "HISS": 0.67, "TASK": 0.11, "r²SCAN": 0.11}, "0/−1": {"HSE06": 1.2, "HISS": 1.55, "TASK": 1.06, "r²SCAN": 0.94}}, "passivated": {"+3/+2, which are never the lowest together in HSE06": {"HSE06": -0.32, "HISS": -0.19, "TASK": -0.73, "r²SCAN": -0.67}, "+3/+1": {"HSE06": -0.48, "HISS": -0.29, "TASK": -1.01, "r²SCAN": -0.8}, "+2/+1, which are never the lowest together in HSE06": {"HSE06": -0.63, "HISS": -0.39, "TASK": -1.28, "r²SCAN": -0.94}, "+1/0, which are never the lowest together in HSE06": {"HSE06": 2.27, "HISS": 2.31, "TASK": 1.96, "r²SCAN": 1.85}, "+1/−1": {"HSE06": 0.82, "HISS": 0.93, "TASK": 0.52, "r²SCAN": 0.5}, "0/−1, which are never the lowest together in HSE06": {"HSE06": -0.63, "HISS": -0.46, "TASK": -0.92, "r²SCAN": -0.85}}}, "agreement_of_the_functionals": {"spread_of_the_binding_energy_at_mid-gap": "0.18 eV, or 3% of HSE06's binding energy", "all_give_the_reaction_with_the_elements_one_sign": true}, "bare_at_mid-gap_in_HSE06": [{"charge": "0", "net_spin_moment_mu_B": 1, "atoms": [{"atom": "Si163", "bonds_angstrom": {"N143": 1.733, "N245": 1.75, "N222": 1.775}, "bond_angles_degrees": [109.3, 110.1, 112.3], "iao_charge": 1.08, "iao_charge_in_the_clean_stack": 1.45}, {"atom": "Si191", "bonds_angstrom": {"N208": 1.692, "N242": 1.715, "N248": 1.795, "Si158": 2.429}, "bond_angles_degrees": [104.5, 106.7, 106.8, 109.4, 113.1, 116.0], "iao_charge": 1.14, "iao_charge_in_the_clean_stack": 1.47}, {"atom": "Si192", "bonds_angstrom": {"N206": 1.705, "N141": 1.739, "N242": 1.744, "N200": 1.759}, "bond_angles_degrees": [91.7, 94.4, 109.5, 115.3, 115.9, 125.8], "iao_charge": 1.48, "iao_charge_in_the_clean_stack": 1.47}, {"atom": "Si121", "bonds_angstrom": {"H122": 1.48, "N218": 1.691, "N238": 1.742, "N201": 1.754}, "bond_angles_degrees": [94.9, 103.0, 111.5, 113.6, 115.4, 118.9], "iao_charge": 1.22, "iao_charge_in_the_clean_stack": 1.25}, {"atom": "N228", "bonds_angstrom": {"Si182": 1.688, "Si184": 1.696, "Si171": 1.901}, "bond_angles_degrees": [94.8, 125.9, 132.4], "iao_charge": -1.14, "iao_charge_in_the_clean_stack": -1.14}, {"atom": "N141", "bonds_angstrom": {"Si190": 1.669, "Si192": 1.739, "Si171": 1.793}, "bond_angles_degrees": [94.6, 117.3, 145.7], "iao_charge": -1.16, "iao_charge_in_the_clean_stack": -1.03}, {"atom": "H142", "bonds_angstrom": {"N242": 1.014}, "iao_charge": 0.31, "iao_charge_in_the_clean_stack": 0.31}, {"atom": "Si158", "bonds_angstrom": {"N133": 1.721, "N227": 1.788, "Si117": 2.413, "Si191": 2.429}, "bond_angles_degrees": [89.0, 96.2, 98.3, 112.1, 127.9, 135.8], "iao_charge": 0.77, "iao_charge_in_the_clean_stack": 1.19}], "distances_across_the_defect_angstrom": {"Si191–Si192": 3.37, "Si163–Si191": 3.5, "Si163–Si192": 4.22}, "new_bonds_angstrom": {"Si121–N238": 1.74, "N141–Si192": 1.74, "H142–N242": 1.01, "N147–Si190": 1.91, "Si158–Si191": 2.43, "Si171–N228": 1.9}, "broken_bonds_angstrom": {"Si121–N228": 3.06, "N141–H142": 2.17, "Si158–N238": 3.8, "Si190–N242": 3.26}, "largest_move_of_a_host_atom_angstrom": {"within 5 Å": 2.17, "beyond": 1.89}, "hirshfeld_spins": {"Si163": 0.53, "N222": 0.08}, "hyperfine_couplings_MHz": [{"atom": "Si163", "isotope": "Si-29", "isotropic": -824.9, "principal_values": [-940.3, -767.8, -766.7]}, {"atom": "N245", "isotope": "N-14", "isotropic": 31.7, "principal_values": [28.7, 28.9, 37.6]}, {"atom": "N143", "isotope": "N-14", "isotropic": 23.7, "principal_values": [21.2, 21.6, 28.4]}, {"atom": "N222", "isotope": "N-14", "isotropic": 12.3, "principal_values": [7.7, 8.0, 21.1]}], "localised_orbitals": [{"eV": -0.3, "spin": "up", "filling": 1.0, "share_on_the_near_atoms": 0.5, "largest_shares": {"Si163": 0.27, "N222": 0.06, "N245": 0.04}}], "included_correction_for_periodic_images_eV": -0.02}], "passivated_in_HSE06": [{"charge": "+3", "net_spin_moment_mu_B": 0, "atoms": [{"atom": "H254", "bonds_angstrom": {"N206": 1.012}, "iao_charge": 0.31}, {"atom": "H255", "bonds_angstrom": {"N248": 1.025}, "iao_charge": 0.31}, {"atom": "Si163", "bonds_angstrom": {"N143": 1.659, "N222": 1.668, "N245": 1.673}, "bond_angles_degrees": [113.9, 119.2, 126.9], "iao_charge": 1.5, "iao_charge_in_the_clean_stack": 1.45}, {"atom": "Si191", "bonds_angstrom": {"N208": 1.679, "N242": 1.709, "N248": 1.957, "Si158": 2.425}, "bond_angles_degrees": [101.5, 105.4, 106.2, 111.0, 111.5, 120.0], "iao_charge": 1.1, "iao_charge_in_the_clean_stack": 1.47}, {"atom": "Si192", "bonds_angstrom": {"N206": 1.715, "N200": 1.732, "N242": 1.75, "N141": 1.75}, "bond_angles_degrees": [93.9, 101.8, 108.3, 115.5, 116.9, 118.6], "iao_charge": 1.5, "iao_charge_in_the_clean_stack": 1.47}, {"atom": "Si121", "bonds_angstrom": {"H122": 1.477, "N218": 1.696, "N238": 1.738, "N201": 1.747}, "bond_angles_degrees": [94.5, 104.6, 111.1, 113.5, 113.7, 119.7], "iao_charge": 1.24, "iao_charge_in_the_clean_stack": 1.25}, {"atom": "N228", "bonds_angstrom": {"Si182": 1.674, "Si184": 1.712, "Si171": 1.736}, "bond_angles_degrees": [96.7, 125.6, 131.0], "iao_charge": -1.15, "iao_charge_in_the_clean_stack": -1.14}, {"atom": "N141", "bonds_angstrom": {"Si190": 1.716, "Si192": 1.75, "Si171": 1.758}, "bond_angles_degrees": [110.4, 113.5, 134.0], "iao_charge": -1.14, "iao_charge_in_the_clean_stack": -1.03}], "distances_across_the_defect_angstrom": {"Si191–Si192": 3.35, "Si163–Si191": 4.04, "Si163–Si192": 4.75}, "new_bonds_angstrom": {"Si121–N238": 1.74, "N141–Si192": 1.75, "H142–N242": 1.01, "N147–Si190": 1.89, "Si158–Si191": 2.42, "Si171–N228": 1.74, "N206–H254": 1.01, "N248–H255": 1.03}, "broken_bonds_angstrom": {"Si121–N228": 2.97, "N141–H142": 2.21, "Si158–N238": 3.67, "Si171–N206": 2.71, "Si190–N242": 3.22}, "largest_move_of_a_host_atom_angstrom": {"within 5 Å": 2.2, "beyond": 1.37}, "included_correction_for_periodic_images_eV": 0.77}, {"charge": "+2", "net_spin_moment_mu_B": 1, "atoms": [{"atom": "H254", "bonds_angstrom": {"N206": 1.014}, "iao_charge": 0.31}, {"atom": "H255", "bonds_angstrom": {"N248": 1.028}, "iao_charge": 0.3}, {"atom": "Si163", "bonds_angstrom": {"N143": 1.722, "N245": 1.741, "N222": 1.774}, "bond_angles_degrees": [110.1, 110.6, 113.1], "iao_charge": 1.07, "iao_charge_in_the_clean_stack": 1.45}, {"atom": "Si191", "bonds_angstrom": {"N208": 1.677, "N242": 1.712, "N248": 1.941, "Si158": 2.424}, "bond_angles_degrees": [102.8, 105.8, 106.0, 110.6, 111.5, 119.0], "iao_charge": 1.1, "iao_charge_in_the_clean_stack": 1.47}, {"atom": "Si192", "bonds_angstrom": {"N206": 1.717, "N200": 1.735, "N242": 1.747, "N141": 1.748}, "bond_angles_degrees": [93.9, 101.0, 108.2, 114.9, 118.3, 118.5], "iao_charge": 1.5, "iao_charge_in_the_clean_stack": 1.47}, {"atom": "Si121", "bonds_angstrom": {"H122": 1.477, "N218": 1.692, "N238": 1.745, "N201": 1.751}, "bond_angles_degrees": [95.0, 103.7, 112.0, 112.9, 114.0, 119.6], "iao_charge": 1.23, "iao_charge_in_the_clean_stack": 1.25}, {"atom": "N228", "bonds_angstrom": {"Si182": 1.681, "Si184": 1.712, "Si171": 1.738}, "bond_angles_degrees": [96.1, 126.6, 130.5], "iao_charge": -1.15, "iao_charge_in_the_clean_stack": -1.14}, {"atom": "N141", "bonds_angstrom": {"Si190": 1.714, "Si192": 1.748, "Si171": 1.756}, "bond_angles_degrees": [109.7, 114.3, 134.3], "iao_charge": -1.14, "iao_charge_in_the_clean_stack": -1.03}], "distances_across_the_defect_angstrom": {"Si191–Si192": 3.34, "Si163–Si191": 3.64, "Si163–Si192": 4.21}, "new_bonds_angstrom": {"Si121–N238": 1.74, "N141–Si192": 1.75, "H142–N242": 1.01, "N147–Si190": 1.9, "Si158–Si191": 2.42, "Si171–N228": 1.74, "N206–H254": 1.01, "N248–H255": 1.03}, "broken_bonds_angstrom": {"Si121–N228": 2.97, "N141–H142": 2.21, "Si158–N238": 3.69, "Si171–N206": 2.67, "Si190–N242": 3.21}, "largest_move_of_a_host_atom_angstrom": {"within 5 Å": 2.22, "beyond": 1.13}, "hirshfeld_spins": {"Si163": 0.5, "N222": 0.08}, "hyperfine_couplings_MHz": [{"atom": "Si163", "isotope": "Si-29", "isotropic": -707.1, "principal_values": [-816.6, -652.8, -651.9]}, {"atom": "N245", "isotope": "N-14", "isotropic": 30.7, "principal_values": [27.5, 27.8, 36.8]}, {"atom": "N143", "isotope": "N-14", "isotropic": 23.1, "principal_values": [20.5, 20.9, 28.0]}, {"atom": "N222", "isotope": "N-14", "isotropic": 11.2, "principal_values": [6.6, 7.0, 20.0]}], "localised_orbitals": [{"eV": 1.16, "spin": "down", "filling": 0.0, "share_on_the_near_atoms": 0.48, "largest_shares": {"Si163": 0.23, "H255": 0.09, "N222": 0.06, "Si114": 0.04}}], "included_correction_for_periodic_images_eV": 0.31}, {"charge": "+1", "net_spin_moment_mu_B": 0, "atoms": [{"atom": "H254", "bonds_angstrom": {"Si163": 1.47}, "iao_charge": -0.14}, {"atom": "H255", "bonds_angstrom": {"N227": 1.032}, "iao_charge": 0.32}, {"atom": "Si163", "bonds_angstrom": {"H254": 1.47, "N143": 1.727, "N245": 1.747, "N222": 1.776}, "bond_angles_degrees": [105.0, 109.5, 110.1, 110.4, 110.4, 111.3], "iao_charge": 1.23, "iao_charge_in_the_clean_stack": 1.45}, {"atom": "Si191", "bonds_angstrom": {"N208": 1.687, "N242": 1.713, "N248": 1.785, "Si158": 2.424}, "bond_angles_degrees": [104.1, 104.7, 104.8, 110.7, 114.6, 117.5], "iao_charge": 1.16, "iao_charge_in_the_clean_stack": 1.47}, {"atom": "Si192", "bonds_angstrom": {"N206": 1.706, "N141": 1.742, "N242": 1.755, "N200": 1.755}, "bond_angles_degrees": [91.8, 93.7, 109.6, 115.9, 116.3, 125.3], "iao_charge": 1.48, "iao_charge_in_the_clean_stack": 1.47}, {"atom": "Si121", "bonds_angstrom": {"H122": 1.481, "N218": 1.688, "N201": 1.751, "N238": 1.759}, "bond_angles_degrees": [95.1, 101.8, 112.0, 113.8, 115.4, 119.4], "iao_charge": 1.22, "iao_charge_in_the_clean_stack": 1.25}, {"atom": "N228", "bonds_angstrom": {"Si182": 1.688, "Si184": 1.693, "Si171": 1.901}, "bond_angles_degrees": [95.1, 126.6, 132.0], "iao_charge": -1.14, "iao_charge_in_the_clean_stack": -1.14}, {"atom": "N141", "bonds_angstrom": {"Si190": 1.669, "Si192": 1.742, "Si171": 1.798}, "bond_angles_degrees": [94.4, 117.4, 145.1], "iao_charge": -1.16, "iao_charge_in_the_clean_stack": -1.03}], "distances_across_the_defect_angstrom": {"Si191–Si192": 3.36, "Si163–Si191": 3.48, "Si163–Si192": 4.19}, "new_bonds_angstrom": {"Si121–N238": 1.76, "N141–Si192": 1.74, "H142–N242": 1.01, "N147–Si190": 1.89, "Si158–Si191": 2.42, "Si163–H254": 1.47, "Si171–N228": 1.9, "N227–H255": 1.03}, "broken_bonds_angstrom": {"Si121–N228": 3.04, "N141–H142": 2.17, "Si158–N238": 3.86, "Si190–N242": 3.27}, "largest_move_of_a_host_atom_angstrom": {"within 5 Å": 2.13, "beyond": 1.34}, "included_correction_for_periodic_images_eV": 0.06, "near_atoms_angstrom": {"Si191": [1.13, -0.46, -0.33], "N242": [0.05, -1.1, 0.83], "H254": [-1.23, 1.07, -0.38], "N208": [1.69, 0.98, 0.33], "N248": [0.4, -0.17, -1.94], "Si192": [-1.1, -0.91, 2.14], "Si163": [-0.76, 2.46, -0.33], "Si114": [0.21, 1.47, -2.67], "N222": [0.64, 2.66, -1.41], "N143": [-0.33, 2.92, 1.28], "Si113": [0.04, -1.59, -2.95], "N206": [-2.73, -0.44, 1.96], "H152": [-0.65, -3.13, -1.33], "Si158": [3.13, -1.74, -0.82], "N200": [-0.47, -0.25, 3.64], "N141": [-1.53, -2.59, 2.17], "N151": [0.05, -3.14, -2.08], "N245": [-2.1, 3.42, -0.9], "N230": [-3.0, 2.5, 1.48], "H255": [2.0, -3.74, -0.59], "Si171": [-3.27, -2.3, 1.84], "N227": [2.85, -3.49, -0.06], "Si190": [-0.42, -3.66, 2.82], "N133": [4.72, -1.55, -0.25], "H134": [4.82, -1.9, 0.69], "N228": [-3.41, -3.93, 0.87], "Si184": [-4.48, -3.32, -0.29], "N218": [-4.3, 4.76, 0.61], "Si182": [-3.25, -5.54, 1.34], "N201": [-3.36, -5.71, -1.49], "N238": [5.76, -4.53, -0.39], "Si121": [-4.92, 5.53, -0.75], "H122": [5.61, 4.77, -1.5]}}, {"charge": "0", "net_spin_moment_mu_B": 1, "atoms": [{"atom": "H254", "bonds_angstrom": {"Si163": 1.477}, "iao_charge": -0.16}, {"atom": "H255", "bonds_angstrom": {"Si191": 1.455}, "iao_charge": -0.18}, {"atom": "Si163", "bonds_angstrom": {"H254": 1.477, "N143": 1.724, "N245": 1.734, "N222": 1.771}, "bond_angles_degrees": [104.3, 108.1, 109.4, 110.1, 111.7, 112.8], "iao_charge": 1.24, "iao_charge_in_the_clean_stack": 1.45}, {"atom": "Si191", "bonds_angstrom": {"H255": 1.455, "N208": 1.716, "N242": 1.766, "N248": 1.808}, "bond_angles_degrees": [99.6, 103.1, 106.8, 107.9, 111.2, 127.5], "iao_charge": 1.25, "iao_charge_in_the_clean_stack": 1.47}, {"atom": "Si192", "bonds_angstrom": {"N200": 1.734, "N242": 1.75, "N206": 1.764}, "bond_angles_degrees": [105.9, 107.8, 116.0], "iao_charge": 1.07, "iao_charge_in_the_clean_stack": 1.47}], "distances_across_the_defect_angstrom": {"Si191–Si192": 2.93, "Si163–Si191": 3.34, "Si163–Si192": 3.37}, "new_bonds_angstrom": {"Si163–H254": 1.48, "Si191–H255": 1.46}, "largest_move_of_a_host_atom_angstrom": {"within 5 Å": 0.56, "beyond": 0.09}, "hirshfeld_spins": {"Si192": 0.52}, "hyperfine_couplings_MHz": [{"atom": "Si192", "isotope": "Si-29", "isotropic": -953.6, "principal_values": [-1087.7, -887.1, -885.9]}, {"atom": "Si163", "isotope": "Si-29", "isotropic": -49.7, "principal_values": [-58.3, -45.7, -45.1]}, {"atom": "N200", "isotope": "N-14", "isotropic": 25.8, "principal_values": [22.1, 22.4, 32.8]}, {"atom": "N206", "isotope": "N-14", "isotropic": 23.4, "principal_values": [20.7, 21.0, 28.5]}], "localised_orbitals": [{"eV": -0.04, "spin": "up", "filling": 1.0, "share_on_the_near_atoms": 0.75, "largest_shares": {"Si192": 0.43, "N200": 0.09, "H254": 0.08}}], "included_correction_for_periodic_images_eV": 0.0}, {"charge": "−1", "net_spin_moment_mu_B": 0, "atoms": [{"atom": "H254", "bonds_angstrom": {"Si192": 1.448}, "iao_charge": -0.2}, {"atom": "H255", "bonds_angstrom": {"Si163": 1.47}, "iao_charge": -0.14}, {"atom": "Si163", "bonds_angstrom": {"H255": 1.47, "N143": 1.731, "N245": 1.739, "N222": 1.765}, "bond_angles_degrees": [99.9, 104.8, 110.3, 110.5, 114.2, 116.8], "iao_charge": 1.24, "iao_charge_in_the_clean_stack": 1.45}, {"atom": "Si191", "bonds_angstrom": {"N208": 1.706, "N242": 1.713, "N248": 1.898, "Si158": 2.391}, "bond_angles_degrees": [100.2, 102.5, 105.9, 110.0, 110.4, 126.9], "iao_charge": 1.1, "iao_charge_in_the_clean_stack": 1.47}, {"atom": "Si192", "bonds_angstrom": {"H254": 1.448, "N200": 1.801, "N206": 1.827, "N141": 1.846, "N242": 2.003}, "iao_charge": 1.27, "iao_charge_in_the_clean_stack": 1.47}, {"atom": "Si121", "bonds_angstrom": {"H122": 1.481, "N218": 1.688, "N201": 1.737, "N238": 1.75}, "bond_angles_degrees": [97.1, 102.9, 109.9, 114.3, 115.3, 117.6], "iao_charge": 1.23, "iao_charge_in_the_clean_stack": 1.25}, {"atom": "N228", "bonds_angstrom": {"H142": 1.014, "Si182": 1.687, "Si184": 1.692}, "bond_angles_degrees": [114.5, 115.4, 129.4], "iao_charge": -1.07, "iao_charge_in_the_clean_stack": -1.14}, {"atom": "N141", "bonds_angstrom": {"Si171": 1.719, "Si190": 1.72, "Si192": 1.846}, "bond_angles_degrees": [90.2, 91.7, 166.9], "iao_charge": -1.14, "iao_charge_in_the_clean_stack": -1.03}], "distances_across_the_defect_angstrom": {"Si191–Si192": 3.15, "Si163–Si191": 3.75, "Si163–Si192": 3.86}, "new_bonds_angstrom": {"Si121–N238": 1.75, "N141–Si192": 1.85, "H142–N228": 1.01, "Si158–Si191": 2.39, "Si163–H255": 1.47, "Si192–H254": 1.45}, "broken_bonds_angstrom": {"Si121–N228": 2.87, "N141–H142": 1.99, "Si158–N238": 3.8}, "largest_move_of_a_host_atom_angstrom": {"within 5 Å": 1.37, "beyond": 2.12}, "included_correction_for_periodic_images_eV": 0.09}], "hydrogen's_vibrations_in_r²SCAN": {"charge": "+1", "stretches_with_only_that_bond's_atoms_moving_per_cm": [{"bond": "Si163–H254", "length_angstrom": 1.469, "with_H": {"harmonic": 2290, "anharmonic_fundamental": 2226}, "with_D": {"harmonic": 1648, "anharmonic_fundamental": 1614}}, {"bond": "N227–H255", "length_angstrom": 1.035, "with_H": {"harmonic": 3233, "anharmonic_fundamental": 3054}, "with_D": {"harmonic": 2362, "anharmonic_fundamental": 2267}}], "harmonic_modes_of_its_H_with_all_other_atoms_held_per_cm": [828, 909, 971, 1115, 2256, 3130], "their_zero_point_energy_eV": {"H": 0.571, "D": 0.404}}, "higher_forms_with_the_passivant": {"charge +3": {"HSE06": [{"eV_higher": 0.09, "net_spin_moment_mu_B": 0, "new_bonds_angstrom": {"N141–Si192": 1.79, "H142–N242": 1.01, "N147–Si190": 1.87, "Si163–H254": 1.56, "Si191–H254": 1.69, "N227–H255": 1.03}, "broken_bonds_angstrom": {"N141–H142": 2.23, "Si190–N242": 3.3}}], "r²SCAN": [{"eV_higher": 0.07, "net_spin_moment_mu_B": 0, "new_bonds_angstrom": {"N141–Si192": 1.79, "H142–N242": 1.01, "N147–Si190": 1.87, "Si163–H254": 1.55, "Si191–H254": 1.69, "N227–H255": 1.03}, "broken_bonds_angstrom": {"N141–H142": 2.24, "Si190–N242": 3.3}}, {"eV_higher": 0.3, "net_spin_moment_mu_B": 0, "new_bonds_angstrom": {"Si121–N238": 1.73, "N127–Si163": 2.0, "N141–Si192": 1.75, "H142–N242": 1.01, "N147–Si190": 1.89, "Si158–Si191": 2.43, "Si171–N228": 1.73, "N206–H255": 1.02, "N208–H254": 1.04}, "broken_bonds_angstrom": {"Si121–N228": 2.96, "N141–H142": 2.23, "Si158–N238": 3.66, "Si171–N206": 2.74, "Si190–N242": 3.19}}, {"eV_higher": 0.6, "net_spin_moment_mu_B": 0, "new_bonds_angstrom": {"Si121–N238": 1.76, "N141–Si192": 1.73, "H142–N242": 1.01, "N147–Si190": 1.88, "Si163–H254": 1.56, "Si171–N228": 1.91, "Si191–H254": 1.73, "N227–H255": 1.03}, "broken_bonds_angstrom": {"Si121–N228": 3.04, "N141–H142": 2.22, "Si158–N238": 3.36, "Si190–N242": 3.38}}, {"eV_higher": 0.73, "net_spin_moment_mu_B": 0, "new_bonds_angstrom": {"N141–Si192": 2.05, "N147–Si190": 1.85, "Si163–H254": 1.52, "Si191–H254": 1.76, "N227–H255": 1.03}, "broken_bonds_angstrom": {"Si190–N242": 3.33}}, {"eV_higher": 0.76, "net_spin_moment_mu_B": 0, "new_bonds_angstrom": {"N141–Si192": 1.78, "H142–N242": 1.01, "N147–Si190": 1.88, "Si163–Si191": 2.26, "N245–H255": 1.03, "N248–H254": 1.03}, "broken_bonds_angstrom": {"N141–H142": 2.45, "Si190–N242": 3.36}}, {"eV_higher": 0.89, "net_spin_moment_mu_B": 0, "new_bonds_angstrom": {"Si121–N238": 1.73, "N127–Si163": 2.0, "N141–Si192": 1.74, "H142–N242": 1.02, "N147–Si190": 1.89, "Si158–Si191": 2.42, "Si171–N228": 1.88, "N230–H255": 1.03, "N248–H254": 1.03}, "broken_bonds_angstrom": {"Si121–N228": 3.04, "N141–H142": 2.18, "Si158–N238": 3.73, "Si190–N242": 3.3}}, {"eV_higher": 1.31, "net_spin_moment_mu_B": 0, "new_bonds_angstrom": {"N141–Si192": 1.78, "H142–N242": 1.01, "N147–Si190": 1.89, "Si163–Si191": 2.29, "N208–H254": 1.02, "N230–H255": 1.03}, "broken_bonds_angstrom": {"N141–H142": 2.39, "Si190–N242": 3.4}}, {"eV_higher": 1.34, "net_spin_moment_mu_B": 0, "new_bonds_angstrom": {"N141–Si192": 1.77, "H142–N242": 1.02, "N147–Si190": 1.87, "Si163–Si191": 2.28, "N206–H254": 1.03, "N248–H255": 1.03}, "broken_bonds_angstrom": {"N141–H142": 2.5, "Si190–N242": 3.41}}, {"eV_higher": 1.81, "net_spin_moment_mu_B": 0, "new_bonds_angstrom": {"Si163–H254": 1.59, "Si191–H254": 1.8, "N227–H255": 1.03}}, {"eV_higher": 2.29, "net_spin_moment_mu_B": 0, "new_bonds_angstrom": {"N141–Si192": 1.76, "H142–N242": 1.02, "N147–Si190": 1.88, "Si163–Si191": 2.31, "N206–H255": 1.03, "N230–H254": 1.03}, "broken_bonds_angstrom": {"N141–H142": 2.47, "Si190–N242": 3.42}}, {"eV_higher": 2.67, "net_spin_moment_mu_B": 0, "new_bonds_angstrom": {"Si163–Si191": 2.4, "N208–H254": 1.02, "N248–H255": 1.03}}, {"eV_higher": 2.87, "net_spin_moment_mu_B": 0, "new_bonds_angstrom": {"Si163–Si191": 2.45, "N206–H255": 1.03, "N248–H254": 1.03}}]}, "charge +2": {"HSE06": [{"eV_higher": 1.9, "net_spin_moment_mu_B": 1, "new_bonds_angstrom": {"N147–Si190": 1.88, "Si163–Si191": 2.28, "N208–H255": 1.02, "N242–H254": 1.01}, "broken_bonds_angstrom": {"Si190–N242": 3.31}}], "r²SCAN": [{"eV_higher": 0.58, "net_spin_moment_mu_B": 1, "new_bonds_angstrom": {"Si121–N238": 1.74, "N141–Si192": 1.75, "H142–N242": 1.02, "N147–Si190": 1.9, "Si158–Si191": 2.42, "Si171–N228": 1.73, "N206–H255": 1.02, "N208–H254": 1.04}, "broken_bonds_angstrom": {"Si121–N228": 2.96, "N141–H142": 2.22, "Si158–N238": 3.68, "Si171–N206": 2.71, "Si190–N242": 3.2}}, {"eV_higher": 0.74, "net_spin_moment_mu_B": 1, "new_bonds_angstrom": {"Si121–N238": 1.73, "N141–Si192": 1.74, "H142–N242": 1.02, "N147–Si190": 1.9, "Si158–Si191": 2.41, "Si171–N228": 1.88, "N230–H255": 1.05, "N248–H254": 1.03}, "broken_bonds_angstrom": {"Si121–N228": 3.05, "N141–H142": 2.17, "Si158–N238": 3.73, "Si190–N242": 3.26}}, {"eV_higher": 0.84, "net_spin_moment_mu_B": 1, "new_bonds_angstrom": {"Si121–N238": 1.73, "N141–Si192": 1.74, "H142–N242": 1.02, "N147–Si190": 1.91, "Si158–Si191": 2.43, "Si171–N228": 1.88, "N222–H255": 1.03, "N230–H254": 1.05}, "broken_bonds_angstrom": {"Si121–N228": 3.06, "N141–H142": 2.19, "Si158–N238": 3.79, "Si190–N242": 3.28}}, {"eV_higher": 1.78, "net_spin_moment_mu_B": 1, "new_bonds_angstrom": {"Si163–H254": 1.54, "N227–H255": 1.03}}, {"eV_higher": 1.92, "net_spin_moment_mu_B": 1, "new_bonds_angstrom": {"N147–Si190": 1.88, "Si163–Si191": 2.29, "N208–H255": 1.02, "N242–H254": 1.01}, "broken_bonds_angstrom": {"Si190–N242": 3.3}}, {"eV_higher": 2.0, "net_spin_moment_mu_B": 1, "new_bonds_angstrom": {"Si163–H254": 1.5, "N227–H255": 1.03}}, {"eV_higher": 2.75, "net_spin_moment_mu_B": 1, "new_bonds_angstrom": {"Si163–Si191": 2.39, "N208–H254": 1.02, "N248–H255": 1.03}}, {"eV_higher": 3.02, "net_spin_moment_mu_B": 1, "new_bonds_angstrom": {"Si163–Si191": 2.43, "N206–H255": 1.03, "N248–H254": 1.03}}, {"eV_higher": 3.72, "net_spin_moment_mu_B": 1, "new_bonds_angstrom": {"Si163–Si191": 2.49, "N206–H254": 1.03, "N230–H255": 1.04}}]}, "charge +1": {"HSE06": [{"eV_higher": 1.74, "net_spin_moment_mu_B": 0, "new_bonds_angstrom": {"N127–Si163": 2.02, "Si191–H255": 1.46, "Si192–H254": 1.46}}], "r²SCAN": [{"eV_higher": 0.71, "net_spin_moment_mu_B": 0, "new_bonds_angstrom": {"Si114–Si163": 2.33, "Si121–N238": 1.73, "N141–Si192": 1.74, "H142–N242": 1.02, "N147–Si190": 1.91, "Si158–Si191": 2.44, "Si171–N228": 1.88, "N222–H255": 1.01, "N230–H254": 1.05}, "broken_bonds_angstrom": {"Si114–N222": 2.97, "Si121–N228": 3.05, "N141–H142": 2.22, "Si158–N238": 3.8, "Si190–N242": 3.28}}, {"eV_higher": 1.12, "net_spin_moment_mu_B": 0, "new_bonds_angstrom": {"Si121–N238": 1.75, "N141–Si192": 1.75, "H142–N242": 1.02, "N147–Si190": 1.91, "Si158–Si191": 2.41, "Si171–N228": 1.74, "N206–H254": 1.02, "N248–H255": 1.04}, "broken_bonds_angstrom": {"Si121–N228": 2.96, "N141–H142": 2.24, "Si158–N238": 3.7, "Si171–N206": 2.66, "Si190–N242": 3.18}}, {"eV_higher": 1.66, "net_spin_moment_mu_B": 0, "new_bonds_angstrom": {"Si121–N238": 1.74, "N141–Si192": 1.75, "H142–N242": 1.02, "N147–Si190": 1.91, "Si158–Si191": 2.41, "Si171–N228": 1.73, "N206–H255": 1.02, "N208–H254": 1.04}, "broken_bonds_angstrom": {"Si121–N228": 2.95, "N141–H142": 2.22, "Si158–N238": 3.68, "Si171–N206": 2.7, "Si190–N242": 3.18}}, {"eV_higher": 1.69, "net_spin_moment_mu_B": 0, "new_bonds_angstrom": {"N127–Si163": 2.03, "Si191–H255": 1.45, "Si192–H254": 1.46}}, {"eV_higher": 1.76, "net_spin_moment_mu_B": 0, "new_bonds_angstrom": {"Si121–N238": 1.74, "N141–Si192": 1.74, "H142–N242": 1.02, "N147–Si190": 1.91, "Si158–Si191": 2.4, "Si171–N228": 1.87, "N230–H255": 1.05, "N248–H254": 1.04}, "broken_bonds_angstrom": {"Si121–N228": 3.04, "N141–H142": 2.19, "Si158–N238": 3.73, "Si190–N242": 3.22}}, {"eV_higher": 2.19, "net_spin_moment_mu_B": 0, "new_bonds_angstrom": {"N143–H254": 1.02, "Si191–H255": 1.45}}, {"eV_higher": 2.34, "net_spin_moment_mu_B": 0, "new_bonds_angstrom": {"Si163–H254": 1.47, "N227–H255": 1.03}}, {"eV_higher": 2.95, "net_spin_moment_mu_B": 0, "new_bonds_angstrom": {"Si163–H254": 1.61, "N227–H255": 1.03}}, {"eV_higher": 3.04, "net_spin_moment_mu_B": 0, "new_bonds_angstrom": {"Si121–N238": 1.75, "Si158–Si191": 2.43, "Si171–N228": 1.75, "N206–H255": 1.02, "N208–H254": 1.07}, "broken_bonds_angstrom": {"Si121–N228": 2.87, "Si158–N238": 3.66, "Si171–N206": 2.7}}, {"eV_higher": 3.78, "net_spin_moment_mu_B": 0, "new_bonds_angstrom": {"Si158–Si191": 2.43, "N222–H255": 1.04, "N248–H254": 1.03}, "broken_bonds_angstrom": {"Si158–N238": 2.74}}, {"eV_higher": 4.1, "net_spin_moment_mu_B": 0, "new_bonds_angstrom": {"Si158–Si191": 2.41, "N206–H254": 1.03, "N248–H255": 1.03}, "broken_bonds_angstrom": {"Si158–N238": 2.77}}, {"eV_higher": 4.9, "net_spin_moment_mu_B": 0, "new_bonds_angstrom": {"N208–H255": 1.05, "N242–H254": 1.03}, "broken_bonds_angstrom": {"Si191–N242": 2.25}}]}, "charge 0": {"r²SCAN": [{"eV_higher": 0.2, "net_spin_moment_mu_B": 1, "new_bonds_angstrom": {"Si163–H255": 1.47, "Si192–H254": 1.42}}, {"eV_higher": 0.25, "net_spin_moment_mu_B": 1, "new_bonds_angstrom": {"Si191–H255": 1.45, "Si192–H254": 1.46}}, {"eV_higher": 1.37, "net_spin_moment_mu_B": 1, "new_bonds_angstrom": {"Si163–H254": 1.47, "N227–H255": 1.03}}]}, "charge −1": {"r²SCAN": [{"eV_higher": 0.73, "net_spin_moment_mu_B": 0, "new_bonds_angstrom": {"Si121–N238": 1.74, "N141–Si192": 1.92, "H142–N242": 1.01, "N147–Si190": 1.96, "Si158–Si191": 2.4, "Si163–H255": 1.47, "Si171–N228": 1.96, "Si192–H254": 1.48}, "broken_bonds_angstrom": {"Si121–N228": 3.06, "N141–H142": 2.21, "Si158–N238": 3.79, "Si190–N242": 3.14}}, {"eV_higher": 2.09, "net_spin_moment_mu_B": 0, "new_bonds_angstrom": {"Si191–H255": 1.45, "Si192–H254": 1.43}}, {"eV_higher": 2.45, "net_spin_moment_mu_B": 0, "new_bonds_angstrom": {"Si163–H254": 1.47, "Si191–H255": 1.46}}, {"eV_higher": 2.99, "net_spin_moment_mu_B": 0, "new_bonds_angstrom": {"Si121–N238": 1.73, "H134–N238": 1.03, "N141–Si192": 2.16, "H142–N242": 1.01, "N147–Si190": 1.94, "Si158–Si191": 2.47, "Si163–H255": 1.47, "Si183–N228": 2.03, "Si192–H254": 1.45}, "broken_bonds_angstrom": {"Si121–N228": 2.94, "N133–H134": 2.05, "N141–H142": 2.19, "Si158–N238": 3.59, "Si184–N238": 2.87, "Si190–N242": 3.11}}, {"eV_higher": 3.44, "net_spin_moment_mu_B": 0, "new_bonds_angstrom": {"Si114–Si163": 2.3, "Si192–H254": 1.44, "N227–H255": 1.03}}]}}, "charges_tried_and_not_held_with_the_passivant": {"r²SCAN": {"−2": "an electron lay in the stack's own empty states, wholly or in part", "−3": "an electron lay in the stack's own empty states, wholly or in part"}}, "run_times": ["r²SCAN relaxation in our DFT code, 39 runs (252 to 254 atoms): 48 to 544 s each on 16 vCPUs (AMD EPYC, AMD EPYC 9755, Intel Xeon).", "search of the defect's forms with the learned potential PET-MAD, 6 runs (252 to 254 atoms): 232 to 503 s each on 16 vCPUs (AMD EPYC).", "r²SCAN single point with a search for lower states in our DFT code, 4 runs (253 to 254 atoms): 81 to 457 s each on 16 vCPUs (AMD EPYC, Intel Xeon).", "r²SCAN rough single points on the proposed forms in our DFT code, 15 runs (252 to 254 atoms): 37 to 190 s each on 16 vCPUs (AMD EPYC, AMD EPYC 9755, AMD EPYC 9R45, Intel Xeon, Intel Xeon 6975P-C).", "relaxations with a learned potential, and not DFT, 23 runs (252 to 254 atoms): 4 to 20 s each on one shared H100.", "r²SCAN relaxation in our DFT code, 97 runs (252 to 254 atoms): 10 to 34 s each on one H100.", "r²SCAN single point with a search for lower states in our DFT code, 18 runs (252 to 254 atoms): 10 to 24 s each on one H100.", "HSE06 relaxation in our DFT code, 6 runs (253 to 254 atoms): 264 to 1,405 s each on 16 vCPUs (AMD EPYC, Intel Xeon).", "HSE06 single point with a search for lower states in our DFT code, 4 runs (253 to 254 atoms): 389 to 1,078 s each on 32 vCPUs (AMD EPYC, Intel Xeon).", "HSE06 relaxation in our DFT code, 18 runs (252 to 254 atoms): 12 to 31 s each on one H100.", "HSE06 single point with a search for lower states in our DFT code, 15 runs (252 to 254 atoms): 29 to 49 s each on one H100.", "HISS single point with a search for lower states in our DFT code, 8 runs (252 to 254 atoms): 44 to 62 s each on one H100.", "HISS single point with a search for lower states in our DFT code (253 atoms): 376 s on 32 vCPUs (AMD EPYC).", "TASK single point with a search for lower states in our DFT code, 8 runs (252 to 254 atoms): 11 to 28 s each on one H100.", "TASK single point with a search for lower states in our DFT code (253 atoms): 80 s on 16 vCPUs (AMD EPYC).", "r²SCAN displacements of hydrogen in our DFT code (254 atoms): 1,502 s on 16 vCPUs (AMD EPYC 9755)."]}